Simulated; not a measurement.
{"formula": "CrNbSe4", "space_group": "P-6m2", "property": "altermagnetism and spin splitting", "method": {"name": "r²SCAN+rVV10", "program": "dft", "known_error": "Its classing of a given order agreed with a second analysis for all 137 antiferromagnets in our tests, so it is as sure as the calculated order and structure."}, "notes": ["The remaining notes are on the crystal's structure and ground state.", "Without a U, r²SCAN+rVV10 can turn an insulating sulfide or selenide with moments into a metal, as r²SCAN did GaV₄S₈ in our tests, though most such metals had no gap in HSE06 either.", "r²SCAN+rVV10 can give a metal moments that are too large, or that the real one lacks, and can choose the wrong order."], "caution": "The crystal's structure or ground state is in some doubt; see the notes after the results.", "structure": {"cell": {"a": 3.419, "c": 12.787}, "sites": [["Cr", "1a", 0, 0, 0], ["Nb", "1d", "1/3", "2/3", 0.5], ["Se", "2g", 0, 0, 0.3682], ["Se", "2h", "1/3", "2/3", 0.12]], "relaxed_in": "r²SCAN+rVV10", "starting_structure": "a calculated one from the Open Quantum Materials Database"}, "values": {"is_altermagnet": false, "largest_spin_moment_within_a_sphere_μB": 2.43}, "ground_state": {"method": "r²SCAN+rVV10", "program": "dft", "energy_above_hull_meV_per_atom": 112, "magnetic_order": "antiferromagnetic"}, "notes_on_the_results": {"notes": ["In the calculated order, spins are opposed in 1/3 of the Cr–Cr pairs at 3.42 Å and in none of the Nb–Nb pairs at 3.42 Å. The real crystal's pattern can be another.", "It isn't an altermagnet, since a translation takes one spin's atoms to the other's, which makes the two spins' bands the same at every k-point. None of the orders that were searched is one.", "The remaining notes are on the crystal's structure and ground state.", "In its magnetic order, a distortion shifts atoms by up to 0.03 Å, which is averaged out in the structure that is given."]}}